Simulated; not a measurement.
{"formula": "TiSn3O8", "space_group": "Immm", "property": "relaxed structure and formation energy", "method": {"name": "r²SCAN", "program": "dft", "known_error": "On oxides and halides in our tests, it missed measured formation enthalpies by 0.07 eV per atom and volumes by 1% on average. Its competing phases and elements may have used one too. Put on one zero, their energies agreed within 0.13 meV per atom in nine of ten, but about one magnetic run in fifty ended in another state."}, "notes": ["A learned potential took the relaxation's first steps, and DFT finished it. No distortion of lower symmetry was looked for, except any that an order of spins or orbitals brings, so the crystal may be unstable against one.", "The values with spin–orbit coupling rest on a further run, with no atom moved. All the others leave it out.", "The hull is built from a list of measured and predicted phases of these elements, in the same method. Most of those were relaxed by a learned potential and then loosely by DFT, which in a few left the potential's cell as it was.", "In our tests the cohesive energies of 22 transition metals missed by 0.4 eV per atom on average, and a compound carries its elements' errors in proportion.", "A label such as Sn1 counts that element's sites, in the structure's order.", "The formation energy is relative to ω-Ti (lower in r²SCAN than its usual form), grey Sn and O₂ molecules.", "Our list of phases has no other structure of this formula, so none was compared.", "The gap in r²SCAN is typically 20 to 30% too narrow, by our tests."], "structure": {"cell": {"a": 6.291, "b": 6.669, "c": 6.681}, "sites": [["Ti", "2a", 0, 0, 0], ["Sn", "2b", 0, 0.5, 0.5], ["Sn", "4f", 0.2492, 0.5, 0], ["O", "4g", 0, 0.2997, 0], ["O", "4h", 0, 0.1964, 0.5], ["O", "8m", 0.2392, 0, 0.1906]], "relaxed_in": "r²SCAN", "before_relaxation": {"source": "an ordered model of a disordered alloy, made by putting other elements into a structure from the Materials Project or the Crystallography Open Database and relaxing it with the learned potential PET-OMat", "space_group": "Immm", "cell": {"a": 6.359, "b": 6.766, "c": 6.776}, "sites": [["Ti", "2a", 0, 0, 0], ["Sn", "2b", 0, 0.5, 0.5], ["Sn", "4f", 0.2488, 0.5, 0], ["O", "4g", 0, 0.2997, 0], ["O", "4h", 0, 0.196, 0.5], ["O", "8m", 0.238, 0, 0.1896]]}}, "values": {"formation_energy_eV_per_atom": -2.206, "energy_above_hull_meV_per_atom": 28, "cohesive_energy_eV_per_atom": 5.31, "band_gap_eV": 2.47, "gap_is_direct": false, "least_direct_gap_eV": 2.55, "density_g_per_cm3": 6.3, "volume_Å3_per_atom": 11.68, "magnetic_order": "none", "formation_energy_with_spin_orbit_eV_per_atom": -2.2, "band_gap_with_spin_orbit_eV": 2.47, "least_direct_gap_with_spin_orbit_eV": 2.56, "dimensions_of_bonding": 3, "is_polar": false, "nearest_neighbours_Å": {"Ti–O": 1.97, "Sn–O": 2.02}, "neighbours": {"Ti": "6 O (4 at 1.97 and 2 at 2.00 Å) [TiO₆ octahedron, angles 80 to 100°]", "Sn1": "6 O (2 at 2.02 and 4 at 2.08 Å) [SnO₆ octahedron, angles 76 to 104°]", "Sn2": "6 O (2 at 2.05, 2 at 2.06 and 2 at 2.07 Å) [SnO₆ octahedron, angles 79 to 100°]", "O1": "1 Ti at 2.00 Å and 2 Sn at 2.06 Å", "O2": "3 Sn (1 at 2.02 and 2 at 2.05 Å)", "O3": "1 Ti at 1.97 Å and 2 Sn at 2.07 and 2.08 Å"}, "shortest_distances_of_other_pairs_Å": {"Sn–Sn": 3.14, "Ti–Sn": 3.15}, "lowest_mixture_of_other_formulas": [{"formula": "SnO2", "space_group": "P4_2/mnm", "share_of_atoms": 0.75, "formation_energy_eV_per_atom": -1.869, "structure_is_from": "the Materials Project"}, {"formula": "TiO2", "space_group": "I4_1/amd", "share_of_atoms": 0.25, "formation_energy_eV_per_atom": -3.326, "structure_is_from": "the Materials Project"}], "energy_above_that_mixture_meV_per_atom": 28}, "notes_on_the_results": {"notes": ["Through its 6 O, Ti shares edges with 2 Sn, and corners with 8 Sn. Through its 6 O, Sn1 shares edges with 2 Ti, and corners with 8 Sn (Sn–O–Sn 126 to 130°). Through its 6 O, Sn2 shares edges with 2 Sn, and corners with 4 Ti and 4 Sn (Sn–O–Sn 126 to 130°).", "The TiO₂ in the mixture lies 14 meV per atom below its usual form, which is in space group P4_2/mnm (COD 9001681).", "No moments survive from a start with parallel spins.", "The band gap is indirect, from Γ to the zone-boundary point k = (0, 0, 1). The least direct gap lies at Γ. Here k is in the reciprocal axes of the conventional cell."]}, "run_times": {"relaxation_and_ground_state": ["The learned potential PET-MAD, first guess at the structure, which DFT may not use (12 atoms): 10 s on 4 vCPUs (Intel Xeon).", "r²SCAN single point, 3 runs (12 atoms): from 5 s (45 k-points) to 11 s (256 k-points) on 4 vCPUs (AMD EPYC), summing to 24 s.", "r²SCAN relaxation (12 atoms, 4×4×4 k-mesh, 5 steps): 9 s on 4 vCPUs (AMD EPYC).", "r²SCAN single point with band energies, 2 runs (12 atoms, 4×4×4 k-mesh): 5 s (bands at 8 k-points) and 9 s (bands at 76 k-points) on 4 vCPUs (AMD EPYC).", "r²SCAN+SOC single point with band energies (12 atoms, 45 k-points, bands at 10 k-points): 9 s on 4 vCPUs (AMD EPYC).", "Together these used 4.4 vCPU-minutes."]}}